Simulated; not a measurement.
{"formula": "MnCrV4O12", "space_group": "P1", "property": "orbital make-up of the electronic states", "method": {"name": "r²SCAN+U (U = 1.7 eV on Mn, 1 eV on Cr and 1 eV on V), with Löwdin's projections of the states", "program": "our DFT code", "known_error": "In our tests on eleven compounds of Cr to Ni, VASP's U, which acts on other orbitals than our DFT code's, gave the d states 1 to 9 points more of the valence edge, in one made the lowest empty state another band's, and moved the d states' centre up by up to 0.4 eV and the anion's p down by up to 0.6 in the five where those were compared, while another choice of orbitals often changes a share by 10 to 60% of itself."}, "notes": ["Our DFT code projects the states on free atoms' orbitals, made orthogonal by Löwdin's method, and our own script averages over energy, so counts and shares are approximate.", "A shell's centre is the mean energy of the middle 80% of its filled states, over all its element's atoms, and its marks are the means around their 10% and 90% points. Its count includes its share of the bonds, so a formally empty shell has one too.", "What a shell has below the lowest energy that is counted, as in the 2s bands of N, O and F, is left out, so its count can be short.", "Energies are from the valence-band top, and states are counted down to −12 eV. A shell may have gaps between its marks, so its centre is a mean and needn't be a level. Weight in a distant band can pull a mark far out, and the centre too.", "The U lowers the filled states of the shell that it acts on and raises the empty ones, so these figures depend on its size.", "The shares of the highest filled and the lowest empty state are means over any states that are degenerate with them. Those within 0.3 eV can differ, since a flatter band nearby can outweigh that state.", "The rest of the states lies in shells that aren't named, such as most elements' outer s, or in no orbital, as between the atoms. Most metals' empty p shells aren't projected on, so their neighbours' counts and shares take in part of that weight.", "The remaining notes are on the crystal's structure and ground state.", "In our tests on oxides, the gap in r²SCAN with a U missed measured ones by 0.5 eV on average, and was about as often too wide as too narrow.", "r²SCAN+U can choose the wrong magnetic order, or give one to a crystal that really has none.", "With a U, an order of the d orbitals can distort a crystal far more than it really does."], "caution": "The crystal's structure or ground state is in some doubt; see the notes after the results.", "structure": {"cell": {"a": 5.746, "b": 6.678, "c": 6.763, "alpha": 83.78, "beta": 75.41, "gamma": 74.63}, "sites": [["Mn", "1a", 0, 0, 0], ["Cr", "1a", 0.496, 0.8293, 0.1708], ["V", "1a", 0.4803, 0.3041, 0.2961], ["V", "1a", 0.4895, 0.7136, 0.6928], ["V", "1a", 0.9824, 0.5261, 0.8861], ["V", "1a", 0.9934, 0.1184, 0.4721], ["O", "1a", 0.1262, 0.9465, 0.2836], ["O", "1a", 0.1848, 0.2931, 0.4412], ["O", "1a", 0.2741, 0.5454, 0.7493], ["O", "1a", 0.3955, 0.8718, 0.9062], ["O", "1a", 0.4633, 0.5416, 0.1888], ["O", "1a", 0.537, 0.823, 0.4516], ["O", "1a", 0.5754, 0.1137, 0.1258], ["O", "1a", 0.6876, 0.2509, 0.4582], ["O", "1a", 0.7888, 0.5445, 0.7243], ["O", "1a", 0.854, 0.7321, 0.05], ["O", "1a", 0.9905, 0.9956, 0.6956], ["O", "1a", 0.9994, 0.3006, 0.0223]], "relaxed_in": "r²SCAN+U (U = 1.7 eV on Mn, 1 eV on Cr and 1 eV on V)", "starting_structure": "a calculated one from the Alexandria database"}, "values": {"filled_shells": {"Mn 3d": {"electrons_per_atom": 5.1, "centre_eV": -3.47, "lower_mark_eV": -6.1, "upper_mark_eV": -1.3}, "Cr 3d": {"electrons_per_atom": 4.0, "centre_eV": -3.76, "lower_mark_eV": -6.4, "upper_mark_eV": -1.7}, "V 3d": {"electrons_per_atom": 2.9, "centre_eV": -5.49, "lower_mark_eV": -7.0, "upper_mark_eV": -2.2}, "O 2p": {"electrons_per_atom": 4.8, "centre_eV": -4.8, "lower_mark_eV": -6.6, "upper_mark_eV": -2.9}}, "shares_within_0.3_eV_of_the_valence_band_top_percent": {"V 3d": 67, "O 2p": 24, "Cr 3d": 5, "Mn 3d": 1, "the rest": 4}, "shares_within_0.3_eV_of_the_conduction_band_bottom_percent": {"V 3d": 70, "O 2p": 19, "Cr 3d": 6, "Mn 3d": 1, "the rest": 4}, "shares_of_the_highest_filled_state_percent": {"V 3d": 66, "O 2p": 28, "Cr 3d": 2, "Mn 3d": 1, "the rest": 4}, "shares_of_the_lowest_empty_state_percent": {"V 3d": 70, "O 2p": 17, "Cr 3d": 9, "the rest": 4}}, "ground_state": {"method": "r²SCAN+U", "program": "our DFT code", "energy_above_hull_meV_per_atom": 46, "magnetic_order": "antiferromagnetic"}, "notes_on_the_results": {"notes": ["The remaining notes are on the crystal's structure and ground state.", "The crystal's relaxation began in space group C2 with 18 atoms in the primitive cell, and didn't keep that symmetry.", "Against the structure on which the magnetic orders were first compared, the lowest one's relaxation strains the crystal by up to 1.3% and shifts atoms by up to 0.09 Å.", "The electrons with a U may settle in several states, and this is the lowest that a search found in this cell."]}, "run_times": {"this_property": ["Our DFT code, r²SCAN+U single point with density of states (36 atoms, 90 k-points, 450-point k-mesh for the density of states, spin-polarised): 11 min on 16 vCPUs (AMD EPYC)."]}}